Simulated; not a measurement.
{"formula": "Mn2V2O7", "space_group": "C2/m", "property": "barrier to an ion's migration", "of": {"ion": "O", "charge": -2, "mechanism": "vacancy", "path": "the easiest"}, "method": {"name": "a search for hops in the learned potential PET-OMat, which gave no path to be calculated in r²SCAN+U (U = 1.7 eV on Mn and 1 eV on V)", "program": "UPET 0.3.1 and ASE 3.30", "known_error": "For doubly charged ions in magnets we have compared only two barriers with measurements, and r²SCAN+U was within the measured range for Co in CoO, and 0.4 eV above it for Ni in NiO, where half of that came from a saddle that ended in a higher electronic state."}, "notes": ["Within one search, any second potential only recalculates the energies, with no atom moved, and its figures aren't given here.", "The remaining notes are on the crystal's structure and ground state.", "In our tests on oxides of divalent Mn or Ni, the gap in r²SCAN with a U was mostly too narrow, by up to 1.8 eV.", "r²SCAN+U can choose the wrong magnetic order, or give one to a crystal that really has none."], "structure": {"cell": {"a": 6.583, "b": 8.743, "c": 4.983, "beta": 102.82}, "sites": [["Mn", "4g", 0, 0.311, 0], ["V", "4i", 0.2394, 0, 0.4013], ["O", "2c", 0, 0, 0.5], ["O", "4i", 0.4134, 0, 0.7189], ["O", "8j", 0.2324, 0.1624, 0.21]], "relaxed_in": "r²SCAN+U (U = 1.7 eV on Mn and 1 eV on V)", "starting_structure": "a measured one from the Crystallography Open Database"}, "values": {"barrier_eV": null}, "ground_state": {"method": "r²SCAN+U", "program": "dft", "energy_above_hull_meV_per_atom": 0, "magnetic_order": "ferromagnetic"}, "notes_on_the_results": {"notes": ["No barrier is given, since in the learned potential PET-OMat the atoms round the vacancy rearrange too far for it to be followed from site to site. That rests on structures that the potential relaxed and DFT didn't.", "The remaining notes are on the crystal's structure and ground state.", "The gap depends on the magnetic order: on the k-points of the final runs in r²SCAN+U, an order with opposed spins at +0.5 meV per Mn has a gap about 0.3 eV wider than the given order's."]}, "run_times": {"this_property": ["The learned potential PET-OMat, relaxations and nudged elastic bands for a vacancy's hops, unfinished (54 atoms): 2.1 min on 16 vCPUs (AMD EPYC)."]}}